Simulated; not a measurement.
{"formula": "PbMgCdO4", "space_group": "Imma", "property": "band gap", "method": {"name": "HSE06, without phonons or spin–orbit coupling, but for the values that name the coupling", "program": "dft", "known_error": "In our tests on 31 oxides and halides of Zn, Cd, Ga, In, Ge, Sn or Sb, HSE06's gap was nearly always narrower than the measured one, by 0.55 eV on average."}, "notes": ["The change that spin–orbit coupling makes to the gap is from HSE06 made self-consistent with it."], "structure": {"cell": {"a": 6.329, "b": 6.625, "c": 8.975}, "sites": [["Pb", "4a", 0, 0, 0], ["Mg", "4c", 0.25, 0.25, 0.25], ["Cd", "4e", 0, 0.25, 0.6416], ["O", "8h", 0, 0.0352, 0.2362], ["O", "8i", 0.2309, 0.25, 0.0129]], "relaxed_in": "r²SCAN", "starting_structure": "a calculated one from the Alexandria database"}, "values": {"band_gap_eV": 2.03, "gap_type": "direct", "valence_top_at": "Γ", "conduction_bottom_at": "Γ", "least_direct_gap_eV": 2.03, "band_gap_with_spin_orbit_eV": 2.03, "least_direct_gap_with_spin_orbit_eV": 2.03}, "ground_state": {"method": "r²SCAN", "program": "dft", "energy_above_hull_meV_per_atom": 2, "band_gap_eV": 1.24, "band_gap_with_spin_orbit_eV": 1.24, "magnetic_order": "none"}, "run_times": {"this_property": ["HSE06 single point with band energies (14 atoms, 75 k-points, bands at 6 k-points): 25 s on 16 vCPUs (AMD EPYC).", "HSE06 single point (14 atoms, 3×3×3 k-mesh): 9 s on 16 vCPUs (AMD EPYC).", "HSE06+SOC single point (14 atoms, 3×3×3 k-mesh): 58 s on 16 vCPUs (AMD EPYC).", "Together these used 25 vCPU-minutes."]}}